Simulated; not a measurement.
{"defect": "interstitial H", "place": "8.5 Å from the electrode's outer plane at interface 1 and 3.7 Å from the boundary between the oxides, in the amorphous HfO₂", "stack": "amorphous HfO₂ and amorphous SiO₂ between TiN(001) electrodes with 1.7 more O per nm²", "series": ["Interstitial H, in a stack of amorphous HfO₂ and amorphous SiO₂ between TiN(001) electrodes with 1.7 more O per nm², by its depth"], "model": "The clean cell has 311 atoms and an area of 116 Å², with sides of 10.8 and 10.8 Å. It repeats the electrode and the oxide with no vacuum, so it's a shorted capacitor with two interfaces, whose outer planes of metal are 23.0 Å apart. The amorphous HfO₂ lies at interface 1 and reaches 12.2 Å from it, and the amorphous SiO₂ at interface 2. The electrode is 5 atomic planes of rock-salt TiN(001). It has r²SCAN's lattice. The oxide has 2 O atoms beyond its formula for each interface. So thin a glass lies partly in layers along the electrodes. The clean stack has fields of its own, which a charged defect feels: its bands fall towards the boundary between the oxides from both sides, by about 1.2 eV through the SiO₂. The learned potential PET-MAD melted the oxide and cooled it over 19 ps to its bulk's density, with springs that kept the electrode whole, the silica fully bonded and the layers from mixing. r²SCAN took the lowest of 3 such stacks, tried 56 local disturbances on it (none of the last round lowered it by over 0.06 eV), and relaxed its atoms and period. It is one model, and a real interface has many structures. A barrier comes from a straight line through the oxide's inner potentials, extended towards the metal, though in a glass they can bend. ", "method": "Plane-wave PAW DFT, with waves that fade out about a cutoff of 510 eV and end at 561, a shifted 2×2×1 k-mesh and 0.2 eV of Gaussian smearing, extrapolated to none. The meta-GGA r²SCAN and the screened hybrid HSE06 each relaxed all the atoms, and the meta-GGA LAK is a single point on r²SCAN's structures. Each functional's last run had a search for lower electronic states, and a free spin unless a note says otherwise. A hybrid gives the oxide the widest gap of these, and is the least suited to the metal. The learned potential PET-MAD relaxed 26 starts at this site. r²SCAN relaxed 4 of the resulting forms, and then the lowest with its ions moved as for a higher and a lower charge. HSE06 began from r²SCAN's lowest, from any near rival of another charge, and with those moves if a level lay near the Fermi level. Before r²SCAN's lowest form was chosen, another learned potential relaxed 64 distortions of the best so far, and r²SCAN relaxed 3 of the new forms that it gave. The lattice is the clean stack's. Every formation energy includes r²SCAN's step to a 4×4×1 mesh, which is +0.02 eV. The oxide's band edges are its bulk's in the same functional, lined up by the potential at its inner atoms. A glass's lie in the tails of its bands. The cell is neutral, so any charge on the defect comes from the electrodes, whose Fermi level sets it. Every value is for this cell's 8.6 × 10¹³ defects per cm², with no correction to a lone defect. Inside the oxide that density favours smaller charges, lowers a positive defect's levels and raises a negative one's. No value has vibrations or temperature.", "known_errors": "Against 10 measured barriers for electrons, in stacks with stoichiometric interfaces, HSE06 was 1.34 eV off on average (42% of their size), mostly too low. That failed our check, as it did no better between like cases than predicting no change. Against 8 measured barriers for electrons, in stacks with oxidised interfaces, HSE06 was 0.80 eV off on average (25% of their size), mostly too low. That failed our check, as it did no better between like cases than predicting no change. A defect's shift of the barrier had the measured sign in 9 of 9 cases in HSE06, as a median over sites, though 7 of those medians were under 0.1 eV. No formation energy or size of a shift was checked. Where this model's barriers differ from a real gate's, a defect inside the oxide can take another charge there, and its energy differs by about its charge times that. In r²SCAN, doubling the cell's area (at one k-point) lowered the formation energies of charged defects inside the oxide by 0.07 to 0.21 eV in HfO₂ (four cases, averaging 3.5% of their mean size) and by 0.4 to 0.5 eV in SiO₂ (three, 23%). It moved two in amorphous Al₂O₃ by −0.1 and +0.7 eV, the second of which had rebuilt the small cell's glass, and two at an interface by up to 0.06 eV. A harder search, from other random starts, agreed within 0.02 eV in 22 of 23 sampled cases, and lowered one O vacancy in a glass by 1.4 eV (23%). Both used only PET-MAD. Further starts from another learned potential lowered 5 of 50 cases by over 0.1 eV, by a median of 0.4 eV (19%) and up to 4.8, and the method says whether this case had those. No search annealed, so a lower form can still be missed, above all in a glass.", "notes": ["In HSE06 and r²SCAN the bonding also changed over 5 Å from the defect (8 bonds), which is particular to this model, and the bands' shifts include that dipole. Atoms there moved by up to 1.0 Å, so in another cell the energy could differ by half an eV or more.", "By a continuum model that is good to about a factor of two, with a charge of −1 its periodic copies raise the formation energy by roughly 0.1 eV, against a lone defect's between the same electrodes.", "Only places within 3 to 4 Å of one void were tried, and in a glass a search from 1 Å away has ended half an eV apart.", "So the bands' shifts may include about that much of the stack's own rearrangement."], "conventions": "A formation energy exchanges atoms with H₂ molecules. Edges and peaks count from the Fermi level, and the near atoms' places from the defect, with z rising through the oxide from interface 1 to 2. The barrier runs from the Fermi level to the oxide's conduction edge, and HSE06's is for its own relaxed stack. The bands' shift fades towards a far electrode because the two are shorted. A peak is one in the density of Kohn–Sham states on the oxide's atoms near the defect, between −5 and +2.8 eV, and isn't a charge transition level. An orbital of both spins that lay wholly on those atoms would count as two states. The defect's charge state counts from the clean site, and is inferred from the count of electrons, the spin and the electrode's gain of Bader electrons, where those agree. Other charge states are given if they were found within 0.7 eV in r²SCAN, or 0.35 in HSE06. The electrode's gain is a tenth to four fifths of the charge, since the oxide's polarisation offsets part of it, and its outer layer can take part.", "formation_energy_eV": {"LAK": -0.48, "r²SCAN": -0.23}, "inferred_charge_state": {"HSE06": "−1", "LAK": "−1", "r²SCAN": "−1"}, "agreement_of_the_functionals": {"formation_energy": "the same sign in all, with a spread of 0.25 eV, or 77% of its mean size"}, "relaxed_structure": {"HSE06": {"bonds_angstrom": {"H312": {"Hf152": 1.88, "Hf172": 2.0}}, "new_bonds_between_host_atoms_angstrom": {"O150–Hf220": 2.06, "Hf182–O288": 2.29, "Hf220–O247": 2.26, "O225–Hf229": 2.12}, "broken_bonds_angstrom": {"O134–Hf220": 3.4, "O144–Hf182": 3.31, "Hf147–O169": 2.87, "O167–Hf190": 3.11, "O184–Hf220": 3.36, "O225–Hf228": 3.53, "Hf229–O247": 3.15}, "largest_move_of_a_host_atom_angstrom": {"within 5 Å": 1.13, "beyond": 0.98}, "near_atoms_angstrom": {"H312": [0.0, 0.0, 0.0], "Hf152": [-1.24, 1.41, -0.13], "Hf172": [1.93, 0.52, -0.03], "O225": [1.38, 0.0, 1.83], "O202": [0.79, 2.15, -0.17], "O222": [1.61, -0.86, -1.45], "O192": [-0.96, 0.34, -2.15], "O231": [-1.52, 0.62, 1.82], "O144": [-2.55, -0.27, -0.37], "O173": [1.19, -2.72, 0.97], "O212": [-1.31, -2.19, 2.0], "Hf131": [-0.11, 0.42, 3.25], "Hf226": [-2.75, -1.03, 1.47], "O189": [3.21, 0.55], "Hf204": [0.66, -1.18, -3.23], "O161": [-1.09, 3.1, -1.54], "Hf218": [2.21, -2.77, -0.82]}}, "r²SCAN": {"bonds_angstrom": {"H312": {"Hf152": 1.92, "Hf172": 1.92}}, "new_bonds_between_host_atoms_angstrom": {"Hf137–O178": 2.44, "O142–Hf216": 2.22, "O150–Hf220": 2.11, "O154–Hf218": 2.11, "Hf182–O288": 2.14, "Hf196–O202": 2.15, "Hf200–O202": 2.2, "Hf215–O221": 2.76, "Hf220–O247": 2.32}, "broken_bonds_angstrom": {"Hf133–O183": 2.91, "O134–Hf220": 3.34, "Hf136–O142": 3.92, "O144–Hf182": 3.13, "O146–Hf182": 2.9, "Hf152–O202": 3.33, "O184–Hf220": 3.54, "O203–Hf227": 3.4, "Hf215–O234": 3.03}, "largest_move_of_a_host_atom_angstrom": {"within 5 Å": 1.3, "beyond": 1.01}}}, "other_minima_without_the_electronic_search": {"HSE06": [{"eV_higher": 0.11, "bonded_to": "two Hf"}, {"eV_higher": 0.37, "bonded_to": "two Hf"}], "r²SCAN": [{"eV_higher": 0.08, "bonded_to": "two Hf"}, {"eV_higher": 0.2, "bonded_to": "three Hf"}, {"eV_higher": 0.63, "bonded_to": "three Hf"}, {"eV_higher": 1.69, "bonded_to": "one O"}, {"eV_higher": 1.75, "bonded_to": "one O"}]}, "electrons": {"HSE06": {"oxide_edges_nearest_the_defect_in_the_clean_stack_eV": {"valence": -4.36}, "those_edges_as_the_layer_of_defects_shifts_them_eV": {"valence": -4.06, "conduction": 1.5}, "peaks_that_it_adds_in_that_gap": [{"eV": -3.21, "state": "filled", "states_on_the_near_atoms": 1.7, "mostly_on": ["H312", "O222", "O225"]}], "bader_electrons_gained_by_the_electrode": -0.41, "bader_charges": {"H312": -0.53, "Hf152": 2.68, "Hf172": 2.71}, "their_changes_from_the_clean_stack": {"Hf152": -0.09, "Hf172": -0.03}, "spin_on_the_near_atoms_muB": 0.0, "shift_of_the_oxide's_bands_eV_by_distance_from_that_interface": {"5 Å": 0.25, "8 Å": 0.32, "12 Å": 0.41, "15 Å": 0.38, "19 Å": 0.13}}, "LAK": {"oxide_edges_nearest_the_defect_in_the_clean_stack_eV": {"valence": -3.71}, "those_edges_as_the_layer_of_defects_shifts_them_eV": {"valence": -3.71}, "peaks_that_it_adds_in_that_gap": [{"eV": -3.26, "state": "filled", "states_on_the_near_atoms": 1.6, "mostly_on": ["H312", "O225", "O192"]}], "bader_electrons_gained_by_the_electrode": -0.42, "bader_charges": {"H312": -0.6, "Hf152": 2.72, "Hf172": 2.72}, "their_changes_from_the_clean_stack": {"Hf152": -0.05, "Hf172": -0.02}, "spin_on_the_near_atoms_muB": 0.0, "shift_of_the_oxide's_bands_eV_by_distance_from_that_interface": {"5 Å": 0.17, "8 Å": 0.02, "12 Å": -0.02, "15 Å": 0.02, "19 Å": 0.01}}, "r²SCAN": {"oxide_edges_nearest_the_defect_in_the_clean_stack_eV": {"valence": -3.57}, "those_edges_as_the_layer_of_defects_shifts_them_eV": {"valence": -3.57}, "peaks_that_it_adds_in_that_gap": [{"eV": -3.07, "state": "filled", "states_on_the_near_atoms": 1.6, "mostly_on": ["H312", "O225", "O192"]}], "bader_electrons_gained_by_the_electrode": -0.41, "bader_charges": {"H312": -0.57, "Hf152": 2.66, "Hf172": 2.67}, "their_changes_from_the_clean_stack": {"Hf152": -0.06, "Hf172": -0.03}, "spin_on_the_near_atoms_muB": 0.0, "shift_of_the_oxide's_bands_eV_by_distance_from_that_interface": {"5 Å": 0.16, "8 Å": 0.02, "12 Å": -0.03, "15 Å": 0.01, "19 Å": 0.01}}}, "run_times": ["search of the defect's forms with the learned potential PET-MAD (312 atoms): 542 s on 16 vCPUs (AMD EPYC).", "relaxation with r²SCAN, 2 runs (311 atoms): 142 to 881 s each on 16 vCPUs (AMD EPYC).", "single point with r²SCAN, 6 runs (311 to 312 atoms): 381 to 3,000 s each on 32 vCPUs (AMD EPYC, AMD EPYC 9755, Intel Xeon).", "relaxation with r²SCAN, 9 runs (312 atoms): 642 to 1,968 s each on 32 vCPUs (AMD EPYC, AMD EPYC 9755, Intel Xeon).", "relaxations with a learned potential, and not DFT (312 atoms): 20 s on one shared H100.", "single point with HSE06, 3 runs (311 to 312 atoms): 281 to 339 s each on one H100.", "relaxation with HSE06, 2 runs (311 atoms): 56 to 72 s each on one H100.", "single point with HSE06 (311 atoms): 262 s on one H200.", "relaxation with HSE06, 3 runs (312 atoms): 2,146 to 2,480 s each on 60 vCPUs (AMD EPYC, Intel Xeon).", "single point with LAK, 4 runs (311 to 312 atoms): 738 to 1,928 s each on 32 vCPUs (AMD EPYC, AMD EPYC 9755)."]}